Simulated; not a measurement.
{"subject": "4H-SiC with As on 2.08% of the C sites (1.0×10²¹ cm⁻³)", "series": ["Dopants on 2.08% of the C sites of 4H-SiC (1.0×10²¹ cm⁻³)", "As on C in 4H-SiC"], "host": {"name": "4H-SiC", "space_group": "P6_3mc", "conventional_vectors_ang": {"a": [1.539, -2.665, 0.0], "b": [-3.078, 0.0, 0.0], "c": [0.0, 0.0, -10.077]}, "about": "Its lattice was relaxed beforehand in our DFT code, with r²SCAN.", "conduction_edge_at": "M", "valence_edge_at": "Γ"}, "cell": {"about": "One neutral dopant in a periodic cell with the undoped lattice, so the dopants form an ordered array, all of them substitutional, with no pairs, clusters or compensating defects. It doesn't show whether so much can be dissolved, or how much of it would be active in a real sample. In particular, one neutral dopant can't form a negative DX centre by taking another's electron.", "formula": "Si48C47As", "nearest_dopants_apart_ang": 10.1, "vectors_ang": [[0.0, 0.0, -10.077], [-9.233, -5.331, 0.0], [-9.233, 5.331, 0.0]]}, "structure": {"method": "r²SCAN in VASP 6.6.1 (our patched build), on a k-mesh of 3×3×3, through Γ, with our own optimiser. PBEsol first relaxed 12 starts with no symmetry in a cell of 72 atoms: the dopant on each of the 2 distinct sites, and on the best one or two, with its neighbours moved out or in, with a bond broken in either of two ways, and shaken. r²SCAN then relaxed the lowest few there, each with the symmetry that it nearly had, and the best once more with no symmetry and a bond stretched. The lowest, and up to three others that might be lower at this concentration, were then relaxed in this cell. A form with less symmetry is taken only if it's lower by about 0.03 eV. In r²SCAN, a dopant whose valence differs from the replaced atom's began with a moment, and unless one is given lost it, or was lower without it. A hybrid's own relaxation, which wasn't run, might trap a carrier that this leaves free.", "site": "C 2b, beside 4 Si (hexagonal)", "point_group": "3m", "keeps_the_site's_symmetry": true, "dopant's_move_ang": 0.0, "bonds_ang": ["Si 2.198", "Si 2.198", "Si 2.198", "Si 2.208"], "the_replaced_atom's_bonds_ang": ["Si 1.883", "Si 1.883", "Si 1.883", "Si 1.895"], "atoms_near_the_dopant_ang": ["As 0.000 0.000 0.000", "Si 1.796 1.037 0.729", "Si -1.796 1.037 0.729", "Si 0.000 -2.074 0.729", "Si 0.000 0.000 -2.208", "C -3.142 0.003 -0.006", "C 1.568 -2.722 -0.006", "C -1.568 -2.722 -0.006", "C 1.574 2.719 -0.006", "C -1.574 2.719 -0.006", "C 3.142 0.003 -0.006", "C 1.574 0.909 2.565", "C -1.574 0.909 2.565", "C 0.000 -1.817 2.565", "C 1.572 0.908 -2.589", "C -1.572 0.908 -2.589", "C 0.000 -1.816 -2.589", "Si 3.079 -1.778 0.626", "Si -3.079 -1.778 0.626", "Si 0.000 3.555 0.626", "Si 1.547 -0.893 3.144", "Si -1.547 -0.893 3.144", "Si 0.000 1.787 3.144", "Si -3.088 0.006 -1.907", "Si 1.539 -2.678 -1.907", "Si -1.539 -2.678 -1.907", "Si 1.549 2.672 -1.907", "Si -1.549 2.672 -1.907", "Si 3.088 0.006 -1.907"], "other_forms": [{"energy_over_it_eV": 0.04, "site": "C 2a, beside 4 Si (quasi-cubic)", "point_group": "3m", "keeps_the_site's_symmetry": true, "dopant's_move_ang": 0.02, "bonds_ang": ["Si 2.200", "Si 2.202", "Si 2.202", "Si 2.202"]}], "notes": ["Another site or form lies close, and the other methods might prefer it."]}, "lattice_strain": {"method": "r²SCAN in VASP 6.6.1 (our patched build): the doped cell's stress, less the undoped cell's and corrected for the plane waves' cutoff and the forces left on its atoms, over the host's stiffness. This is the strain that would free the cell, to first order, averaged over the dopant's orientations. It includes the free carriers' own effect. The bands below are at the undoped lattice, and the gap's further change is the undoped host's under this strain, in r²SCAN.", "known_error": "Against measured lattices, for 17 dopants in Si, Ge, diamond, GaAs, GaSb and two oxides, the median error in the strain over the dopants' density was 0.25 Å³, or 9%, with every sign right, which passed our check. In those oxides, Nb's in SrTiO₃ was 1% too large, and Sn's in In₂O₃ 37% too small. It has no layered host.", "mean_linear_strain_percent": 0.521, "by_axis_percent": {"across c": 0.513, "along c": 0.538}, "linear_strain_over_the_dopants'_density_ang3": 5.17, "gap's_further_change_eV": -0.009}, "bands": {"method": "Each method is a self-consistent run in VASP 6.6.1 (our patched build) on the structure above, with a Gaussian smearing of 0.08 eV and no spin–orbit coupling. Our own script unfolds its orbitals by projecting them on the host's Bloch states. A doped cell's band edge is where most of the weight of the host's edge state has gone, so the dopant's own states may lie in the gap beyond it. Where the dopant splits degenerate states, an edge or valley is the mean of those that fold onto one k-point of the cell. Changes are from the same cell with no dopant, and an edge's own shift is against the mean potential at the cores of the host's atoms beyond the dopant's neighbours. A share on an atom is that of the weight within all the atoms' spheres. Carriers count as free where over half of their orbital (or 35%, if that gives a whole number of them) lies on the host's few states nearest the edge, or nearly all on its nearest dozen, and the edge itself holds some. Two filled orbitals that share one such state evenly count as one. The plane waves reach 430 eV, with the PAW files As_GW, C_GW and Si_GW. The undoped host's Fermi surface for that many carriers comes from fine k-meshes of its primitive cell, in the same method, at 0 K, and gives the rigid bands' values. The unfolded band's shift and slope at 2 pairs of k-points then give the values with the dopant, and those with the same carriers in a uniform background in its place. Those points lie away from the array's Bragg planes, on HSE06's surface for the nearest of 0.5, 1, 2 or 3 carriers in the cell. An ordered array also slows an orbital just by mixing in the host's states that it folds nearby, as a random alloy wouldn't. So the slope is divided by that which the same mixture of up to 14 of the nearest would have in the rigid bands. The Fermi level and the edges keep the array's repulsion between those states, except among nearly level ones, whose mean is taken. The optical mass is ne²/ε₀ωp², with ωp unscreened, so a measured plasma edge lies lower by about √ε∞. It has no enhancement by phonons. None of these functionals has the carriers' dynamical screening, which narrows a real doped crystal's gap, and only the hybrid has part of their exchange. The array folds host states near the conduction edge onto each other, and the dopant's self-consistent potential mixes them. The scattering potential is the root-mean-square matrix element between those that first become nearly level, about 0.00 eV from the edge and 1.18 Å⁻¹ apart, times the cell's volume. Where a second band is nearly level at the same wavevector, the mean includes the element with it too, which may be zero by symmetry. In the Born approximation the rate of scattering between them goes as its square. It isn't a mobility, and says nothing of scattering between other states. It's left out where the dopant mixes them strongly with further levels.", "known_error": "The masses missed our check against measured plasma energies: for 10 pairs of host and dopant, HSE06's median error was 32%, and the meta-GGAs' 19 to 34%. In HSE06, Mo in In₂O₃ got no mass, and counts as a miss. P in Ge was within 1%, Sn in In₂O₃ about 10% too light, C in GaAs 45% too heavy, and Nb in SrTiO₃ 65% too light. Two labs' masses for Al in ZnO themselves differ by a factor of 1.8. The rise of the absorption edge, or of the Fermi level over the valence edge, missed our check: for 10 donors in oxides and GaN, HSE06's was always above the measured one, by a median of 0.24 eV, or 82%, and the meta-GGAs' by 0.23 to 0.29 eV. It had the right order in 39 of the 41 pairs of one lab's samples that differ by over 0.05 eV. The gap's narrowing by carriers missed our check: for Si in β-Ga₂O₃ and Zn in GaAs, HSE06 gave only about 12% of that inferred from measurements, and the meta-GGAs about 5%. In our tests on F in ZnO and Al in Si, a cutoff of 620 eV with finer grids moved the meta-GGAs' change of gap, Fermi level and mass by at most 1%. For Al in 54 atoms of Si, a finer k-mesh moved HSE06's by 3%, 1% and under 1%. The array's shape matters. For 147 dopants in two shapes of cell, scaled to one concentration, r²SCAN's change of gap differed by a median of 0.012 eV (28% of it), and for one in ten by over 0.04 eV, or more than its own size. Between two shapes of cell, for 120 donors and acceptors in r²SCAN, the dopant's effect on the Fermi level differed by a median of 0.006 eV (2% of its depth), and for one in ten by over 0.04 eV (9%). Its effect on the mass differed by under 4% of the mass for nine in ten.", "HSE06, a screened hybrid": {"k_mesh": "2×2×2, shifted off Γ", "spin": "It was run without spin.", "outcome": "Each dopant gives 1 free electron to the host's conduction band, or 1.0×10²¹ cm⁻³.", "undoped_gap_eV": 3.136, "gap_change_eV": -0.139, "conduction_edge": {"shift_eV": -0.113, "weight_kept_percent": 99, "on_the_dopant_percent": 1.8, "split_between": [{"shift_eV": -0.402, "weight_percent": 24}, {"shift_eV": -0.089, "weight_percent": 8}, {"shift_eV": -0.011, "weight_percent": 66}]}, "valence_edge": {"shift_eV": 0.026, "weight_kept_percent": 96, "on_the_dopant_percent": 4.4}, "free_electrons": {"with_the_dopant": {"fermi_level_above_the_conduction_edge_eV": 0.307, "fermi_level_above_the_valence_edge_eV": 3.304, "optical_mass_in_electron_masses": 0.429, "unscreened_plasma_energy_eV": 1.8}, "undoped_in_a_uniform_background": {"gap_change_eV": -0.034, "fermi_level_above_the_conduction_edge_eV": 0.334, "optical_mass_in_electron_masses": 0.415, "unscreened_plasma_energy_eV": 1.83}, "undoped_with_rigid_bands": {"fermi_level_above_the_conduction_edge_eV": 0.329, "optical_mass_in_electron_masses": 0.42, "optical_mass_by_axis": {"across c": 0.363, "along c": 0.612}, "unscreened_plasma_energy_eV": 1.82, "states_at_the_fermi_level_per_eV_cm3": 6.5e+21}}, "band_at_the_fermi_surface": {"slope_over_the_undoped_band's": 0.98, "at_each_pair_of_k_points": [0.93, 1.01], "with_only_the_seven_nearest_put_down_to_the_array": 0.98, "with_the_array's_own_slowing": 0.98, "weight_kept_percent": 96, "on_the_dopant_percent": 2.3, "mostly_in_its_shell": "p", "on_the_replaced_atom_when_undoped_percent": 0.4}, "scattering_potential_for_electrons_eV_ang3": 73.0, "notes": ["The dopant's effect on the Fermi level's depth is uncertain, as another method's note shows."]}, "r²SCAN, a meta-GGA": {"k_mesh": "5×5×5, through Γ", "spin": "It was run without spin.", "outcome": "Each dopant gives 1 free electron to the host's conduction band, or 1.0×10²¹ cm⁻³.", "undoped_gap_eV": 2.605, "gap_change_eV": -0.112, "conduction_edge": {"shift_eV": -0.089, "weight_kept_percent": 99, "on_the_dopant_percent": 1.8, "split_between": [{"shift_eV": -0.323, "weight_percent": 26}, {"shift_eV": -0.007, "weight_percent": 72}]}, "valence_edge": {"shift_eV": 0.023, "weight_kept_percent": 96, "on_the_dopant_percent": 4.2}, "free_electrons": {"with_the_dopant": {"fermi_level_above_the_conduction_edge_eV": 0.309, "fermi_level_above_the_valence_edge_eV": 2.801, "optical_mass_in_electron_masses": 0.44, "unscreened_plasma_energy_eV": 1.78}, "undoped_in_a_uniform_background": {"gap_change_eV": -0.009, "fermi_level_above_the_conduction_edge_eV": 0.332, "optical_mass_in_electron_masses": 0.428, "unscreened_plasma_energy_eV": 1.8}, "undoped_with_rigid_bands": {"fermi_level_above_the_conduction_edge_eV": 0.331, "optical_mass_in_electron_masses": 0.428, "optical_mass_by_axis": {"across c": 0.373, "along c": 0.609}, "unscreened_plasma_energy_eV": 1.8, "states_at_the_fermi_level_per_eV_cm3": 6.6e+21}, "rigid_bands'_change_with_spin_orbit_coupling": {"fermi_level's_depth_eV": 0.0, "optical_mass_percent": 0}}, "band_at_the_fermi_surface": {"slope_over_the_undoped_band's": 0.97, "at_each_pair_of_k_points": [0.93, 1.0], "with_only_the_seven_nearest_put_down_to_the_array": 0.97, "with_the_array's_own_slowing": 0.97, "weight_kept_percent": 96, "on_the_dopant_percent": 2.3, "mostly_in_its_shell": "p", "on_the_replaced_atom_when_undoped_percent": 0.4}, "scattering_potential_for_electrons_eV_ang3": 62.0, "notes": ["The dopant's effect on the Fermi level's depth is uncertain, as another method's note shows."]}, "TASK, a meta-GGA made for band gaps": {"k_mesh": "5×5×5, through Γ", "spin": "It was run without spin.", "outcome": "Each dopant gives 1 free electron to the host's conduction band, or 1.0×10²¹ cm⁻³.", "undoped_gap_eV": 2.954, "gap_change_eV": -0.14, "conduction_edge": {"shift_eV": -0.111, "weight_kept_percent": 99, "on_the_dopant_percent": 1.8, "split_between": [{"shift_eV": -0.388, "weight_percent": 27}, {"shift_eV": -0.006, "weight_percent": 71}]}, "valence_edge": {"shift_eV": 0.029, "weight_kept_percent": 95, "on_the_dopant_percent": 4.5}, "free_electrons": {"with_the_dopant": {"fermi_level_above_the_conduction_edge_eV": 0.353, "fermi_level_above_the_valence_edge_eV": 3.168, "optical_mass_in_electron_masses": 0.423, "unscreened_plasma_energy_eV": 1.81}, "undoped_in_a_uniform_background": {"gap_change_eV": -0.026, "fermi_level_above_the_conduction_edge_eV": 0.382, "optical_mass_in_electron_masses": 0.416, "unscreened_plasma_energy_eV": 1.83}, "undoped_with_rigid_bands": {"fermi_level_above_the_conduction_edge_eV": 0.38, "optical_mass_in_electron_masses": 0.415, "optical_mass_by_axis": {"across c": 0.37, "along c": 0.55}, "unscreened_plasma_energy_eV": 1.83, "states_at_the_fermi_level_per_eV_cm3": 6.1e+21}}, "band_at_the_fermi_surface": {"slope_over_the_undoped_band's": 0.98, "at_each_pair_of_k_points": [0.94, 1.01], "with_only_the_seven_nearest_put_down_to_the_array": 0.98, "with_the_array's_own_slowing": 0.98, "weight_kept_percent": 95, "on_the_dopant_percent": 2.3, "mostly_in_its_shell": "p", "on_the_replaced_atom_when_undoped_percent": 0.4}, "scattering_potential_for_electrons_eV_ang3": 76.0, "notes": ["The dopant's effect on the Fermi level's depth is uncertain. Against the uniform background it's -0.03 eV by the sampled k-points, but -0.06 eV by the two cells' own k-meshes, of a depth of 0.35 eV."]}, "LAK, a meta-GGA made for gaps and bonding": {"k_mesh": "5×5×5, through Γ", "spin": "It was run without spin.", "outcome": "Each dopant gives 1 free electron to the host's conduction band, or 1.0×10²¹ cm⁻³.", "undoped_gap_eV": 3.008, "gap_change_eV": -0.148, "conduction_edge": {"shift_eV": -0.118, "weight_kept_percent": 99, "on_the_dopant_percent": 1.9, "split_between": [{"shift_eV": -0.416, "weight_percent": 25}, {"shift_eV": -0.091, "weight_percent": 8}, {"shift_eV": -0.012, "weight_percent": 65}]}, "valence_edge": {"shift_eV": 0.03, "weight_kept_percent": 95, "on_the_dopant_percent": 4.4}, "free_electrons": {"with_the_dopant": {"fermi_level_above_the_conduction_edge_eV": 0.297, "fermi_level_above_the_valence_edge_eV": 3.157, "optical_mass_in_electron_masses": 0.456, "unscreened_plasma_energy_eV": 1.75}, "undoped_in_a_uniform_background": {"gap_change_eV": -0.025, "fermi_level_above_the_conduction_edge_eV": 0.326, "optical_mass_in_electron_masses": 0.44, "unscreened_plasma_energy_eV": 1.78}, "undoped_with_rigid_bands": {"fermi_level_above_the_conduction_edge_eV": 0.324, "optical_mass_in_electron_masses": 0.442, "optical_mass_by_axis": {"across c": 0.386, "along c": 0.622}, "unscreened_plasma_energy_eV": 1.77, "states_at_the_fermi_level_per_eV_cm3": 6.7e+21}}, "band_at_the_fermi_surface": {"slope_over_the_undoped_band's": 0.97, "at_each_pair_of_k_points": [0.92, 1.01], "with_only_the_seven_nearest_put_down_to_the_array": 0.97, "with_the_array's_own_slowing": 0.97, "weight_kept_percent": 95, "on_the_dopant_percent": 2.4, "mostly_in_its_shell": "p", "on_the_replaced_atom_when_undoped_percent": 0.4}, "scattering_potential_for_electrons_eV_ang3": 77.0, "notes": ["The dopant's effect on the Fermi level's depth is uncertain. Against the uniform background it's -0.03 eV by the sampled k-points, but -0.06 eV by the two cells' own k-meshes, of a depth of 0.30 eV."]}, "agreement": "The methods agree on the number of free carriers. At the undoped lattice the gap narrows in HSE06, r²SCAN, TASK and LAK. Against the rigid bands', the optical mass changes by no more than 8% in HSE06, r²SCAN, TASK and LAK."}, "run_times": ["PBEsol relaxation of a doped cell in VASP, 12 runs (72 atoms): 152 to 406 s each on 8 vCPUs (AMD EPYC, Intel Xeon).", "r²SCAN relaxation of a doped cell in VASP, 3 runs (72 atoms): 578 to 2,092 s each on 32 vCPUs (AMD EPYC).", "r²SCAN relaxation of a doped cell in VASP, 2 runs (96 atoms): 1,150 s each on 16 vCPUs (AMD EPYC).", "r²SCAN bands of the doped cell in VASP (96 atoms): 977 s on 32 vCPUs (Intel Xeon).", "r²SCAN stress of the doped cell in VASP (96 atoms): 1,275 s on 32 vCPUs (AMD EPYC).", "r²SCAN stress of the undoped cell in VASP (96 atoms): 1,044 s on 32 vCPUs (AMD EPYC).", "r²SCAN bands of the undoped cell in VASP (96 atoms): 635 s on 32 vCPUs (AMD EPYC).", "r²SCAN bands of the undoped cell with carriers in a uniform background in VASP (96 atoms): 962 s on 32 vCPUs (AMD EPYC).", "TASK bands of the doped cell in VASP (96 atoms): 750 s on 32 vCPUs (AMD EPYC).", "TASK bands of the undoped cell in VASP (96 atoms): 754 s on 32 vCPUs (AMD EPYC).", "TASK bands of the undoped cell with carriers in a uniform background in VASP (96 atoms): 435 s on 32 vCPUs (AMD EPYC).", "LAK bands of the doped cell in VASP (96 atoms): 788 s on 32 vCPUs (AMD EPYC).", "LAK bands of the undoped cell in VASP (96 atoms): 668 s on 32 vCPUs (AMD EPYC).", "LAK bands of the undoped cell with carriers in a uniform background in VASP (96 atoms): 512 s on 32 vCPUs (AMD EPYC).", "HSE06 bands of the doped cell in VASP (96 atoms): 3,175 s on 32 vCPUs (AMD EPYC).", "HSE06 bands of the undoped cell in VASP (96 atoms): 3,834 s on 32 vCPUs (AMD EPYC).", "HSE06 bands of the undoped cell with carriers in a uniform background in VASP (96 atoms): 2,711 s on 32 vCPUs (Intel Xeon)."]}